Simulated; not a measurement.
{"formula": "TbRhSi3", "space_group": "I4mm", "property": "orbital make-up of the electronic states", "method": {"name": "r²SCAN, with Löwdin's projections of the states", "program": "our DFT code", "known_error": "In our tests on 61 crystals, our DFT code and VASP agreed within 0.05 eV on a centre and 1 point on a share nine times in ten, but another choice of orbitals often changes a share by 10 to 60% of itself, and typically moves a centre by 0.1 eV, or by 0.3 for an early metal's d and 0.7 for a metal's p."}, "notes": ["Our DFT code projects the states on free atoms' orbitals, made orthogonal by Löwdin's method, and our own script averages over energy, so counts and shares are approximate.", "A shell's centre is the mean energy of the middle 80% of its filled states, over all its element's atoms, and its marks are the means around their 10% and 90% points. Its count includes its share of the bonds, so a formally empty shell has one too.", "Energies are from the Fermi level, and states are counted down to −12 eV, or −17 for Tb 5d and Si 3p. A shell may have gaps between its marks, so its centre is a mean and needn't be a level. Weight in a distant band can pull a mark far out, and the centre too.", "Densities of states are of both spins, and are converged to about 5%, except beside narrow peaks and in dips. Those at the Fermi level are averaged over about 0.1 eV, so beside a steep edge they take in its tail.", "The rest of the states lies in shells that aren't named, such as most elements' outer s, or in no orbital, as between the atoms. Most metals' empty p shells aren't projected on, so their neighbours' counts and shares take in part of that weight.", "The d shell of Tb is wide enough to take in part of the neighbours' states, so its weight in the filled states and at the Fermi level can be too high.", "The remaining notes are on the crystal's structure and ground state.", "Tb is calculated as trivalent, with its 4f electrons held in the core, so their moment and levels are left out. Its PAW file is pslibrary's, regenerated with an added f projector that was set by agreement with VASP."], "structure": {"cell": {"a": 4.156, "c": 9.76}, "sites": [["Tb", "2a", 0, 0, 0], ["Rh", "2a", 0, 0, 0.3452], ["Si", "2a", 0, 0, 0.5829], ["Si", "4b", 0, 0.5, 0.2337]], "relaxed_in": "r²SCAN", "starting_structure": "a calculated one from the Materials Project"}, "values": {"filled_shells": {"Tb 5d": {"electrons_per_atom": 2.2, "centre_eV": -3.41, "lower_mark_eV": -8.7, "upper_mark_eV": -0.8}, "Rh 4d": {"electrons_per_atom": 8.4, "centre_eV": -3.9, "lower_mark_eV": -6.0, "upper_mark_eV": -1.9}, "Si 3p": {"electrons_per_atom": 2.7, "centre_eV": -4.33, "lower_mark_eV": -9.0, "upper_mark_eV": -1.2}}, "states_at_the_fermi_level_per_eV_per_atom": 0.29, "mean_states_per_eV_per_atom_in_ranges_from_the_fermi_level": {"−1.5 to 0 eV": 0.33, "−0.3 to 0 eV": 0.27, "0 to 0.3 eV": 0.3, "0 to 1.5 eV": 0.3}, "shares_at_the_fermi_level_percent": {"Si 3p": 44, "Tb 5d": 20, "Rh 4d": 18, "the rest": 19}, "states_at_the_fermi_level_per_eV_per_atom_of_its_element": {"Tb 5d": 0.29, "Rh 4d": 0.26, "Si 3p": 0.21}}, "ground_state": {"method": "r²SCAN", "program": "our DFT code", "energy_above_hull_meV_per_atom": 6, "magnetic_order_without_4f_moments": "none"}, "notes_on_the_results": {"notes": ["Within 1.5 eV of the Fermi level the density of states, per eV and atom and averaged over about 0.1 eV, is highest (0.48) at the lower end of that range. Within 1.5 eV of the Fermi level it is lowest (0.25) at −0.35 eV."]}, "run_times": {"this_property": ["Our DFT code, r²SCAN single point with density of states (5 atoms, 9×9×9 k-mesh, 17×17×17 k-mesh for the density of states): 44 s on 4 vCPUs (AMD EPYC)."]}}